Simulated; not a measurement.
{"material": "amorphous As₄₅In₁₅Se₄₀", "nominal_atomic_percent": {"As": 45.0, "In": 15.0, "Se": 40.0}, "how_its_cells_were_made": "A learned potential (a NEP) cooled 6 melts of about 100 atoms (starting temperature 1200 K) at 0.7 K/ps, under 0.3 GPa, and another, PET-MAD, annealed them. VASP, in r²SCAN+rVV10 without spin, then relaxed each glass's atoms and volume at 0 K. The melts were cooled under a load, which was chosen to bring six trial glasses near their measured densities. So fast a quench leaves more disorder than a real glass has, and the composition may really crystallise or unmix.", "cell": "Number 6 of 6. One cell's values scatter about the glass's.", "atoms_in_the_cell": {"As": 45, "In": 15, "Se": 40}, "structure": {"method": "A learned potential's quench, last relaxed in r²SCAN+rVV10 by our DFT code.", "cubic_cell_side_angstrom": 14.025, "positions_angstrom": {"As": [[0.92, 5.45, 9.44], [2.21, 4.22, 0.16], [8.74, 11.5, 5.77], [2.92, 4.33, 10.39], [10.51, 7.87, 6.13], [7.13, 13.24, 5.11], [13.73, 8.29, 10.99], [0.81, 8.43, 1.88], [8.67, 7.0, 7.61], [6.77, 12.99, 11.25], [9.07, 12.33, 13.65], [5.28, 9.29, 3.1], [3.07, 0.96, 0.92], [8.07, 10.99, 11.89], [3.71, 6.24, 11.73], [8.51, 12.16, 9.78], [11.5, 11.78, 13.41], [9.48, 13.53, 2.56], [10.77, 0.8, 5.61], [4.48, 4.3, 13.21], [8.65, 4.25, 10.12], [1.47, 3.17, 12.1], [11.94, 11.18, 5.55], [13.66, 4.72, 11.46], [10.4, 7.77, 13.06], [4.76, 6.54, 5.48], [2.13, 6.58, 13.57], [3.6, 10.17, 0.43], [10.35, 2.58, 7.34], [1.48, 14.0, 10.06], [13.8, 6.69, 12.93], [14.02, 11.94, 10.67], [6.28, 4.65, 4.86], [8.57, 0.33, 12.32], [10.55, 12.71, 6.97], [4.89, 2.62, 5.05], [3.29, 13.78, 12.81], [0.45, 10.19, 12.45], [6.39, 8.47, 5.18], [1.63, 10.81, 1.82], [8.69, 0.98, 4.37], [11.83, 13.03, 11.27], [4.9, 12.29, 14.01], [10.19, 11.41, 3.81], [7.02, 10.52, 8.55]], "In": [[7.2, 8.06, 11.07], [12.87, 5.45, 6.97], [11.59, 2.65, 10.69], [1.27, 8.03, 5.29], [5.42, 4.21, 8.49], [11.84, 2.53, 3.27], [11.61, 6.11, 2.69], [8.94, 9.32, 2.55], [8.14, 3.98, 0.24], [1.24, 4.59, 3.78], [3.36, 11.01, 3.92], [1.29, 12.07, 6.98], [5.04, 1.72, 12.32], [4.55, 0.48, 7.98], [1.52, 0.81, 3.99]], "Se": [[5.96, 1.96, 9.91], [11.13, 9.84, 11.96], [3.52, 2.74, 7.06], [2.79, 10.03, 12.15], [2.74, 9.83, 6.33], [2.53, 7.16, 3.05], [5.42, 9.68, 10.15], [1.33, 5.6, 6.2], [3.29, 12.59, 9.23], [13.85, 12.31, 4.74], [7.16, 1.44, 13.99], [9.8, 4.14, 2.28], [8.1, 7.29, 3.92], [0.9, 0.23, 1.55], [9.89, 4.19, 12.19], [3.32, 2.99, 3.28], [13.65, 10.73, 8.73], [10.86, 5.58, 5.23], [0.4, 0.34, 8.04], [6.91, 10.91, 2.38], [5.86, 5.14, 0.88], [13.49, 4.54, 1.85], [12.62, 3.15, 8.13], [4.63, 13.46, 2.07], [13.25, 8.52, 3.75], [6.67, 5.49, 10.81], [8.87, 8.96, 9.08], [12.81, 0.94, 12.25], [8.09, 7.95, 13.57], [1.76, 7.66, 9.87], [13.9, 2.48, 5.03], [7.0, 0.03, 7.34], [9.88, 1.23, 9.24], [10.14, 5.95, 9.22], [11.53, 0.37, 1.75], [7.45, 3.96, 6.8], [3.21, 13.34, 5.34], [4.7, 6.64, 7.84], [11.13, 8.38, 1.27], [12.45, 7.92, 7.6]]}}, "density": {"method": "The volume that VASP's r²SCAN+rVV10 gave after the learned potential's quench.", "known_error": "It was about 4% under the measured density in 32 chalcogenide glasses and films.", "g_per_cm3": 4.97}, "thermal_conductivity": {"method": "Calculated by the harmonic theory of Allen and Feldman, in r²SCAN+rVV10 without spin, by our plane-wave PAW DFT code. That relaxed the cell's atoms again at its volume, to 0.003 eV/Å, and found its force constants by perturbation theory, at 300 eV and Γ. They were interpolated to 4×4×4 wavevectors. The long-ranged forces of the Born charges are left out in this cell, where the filled and empty levels at that k-point, which may be a defect's, lie within 0.5 eV, and the levels there are smeared by 0.05 eV. A mode's diffusivity sums its couplings to the others by the heat flux, and we gave that sum's delta function a Gaussian's standard deviation of 0.42 meV, which is four spacings of the lower half of the modes. The modes have Bose–Einstein statistics, and the structure is frozen at every temperature. Anharmonicity, the long free paths of sound waves, any electrons' heat and a film's interfaces are left out.", "known_error": "It usually reads low, and it failed its check on changes. For about 35 chalcogenide glasses and films at room temperature, it gave a median of about 0.75 of the measured value, and 0.6 to 1.15 for eight in ten. Most bulk selenides read about 0.7, as did Ge₂Sb₂Te₅, the best-measured film, while one laboratory's films and two Te-rich glasses mostly read high. It followed the changes among bulk Ge–Ga–Se glasses, but among like tellurides it did worse than assuming none. Other temperatures are unchecked, and many such glasses soften or crystallise below 600 K.", "at_300_k_w_per_m_k": 0.155, "along_x_y_and_z_at_300_k_w_per_m_k": [0.143, 0.173, 0.148], "by_temperature_w_per_m_k": {"100 K": 0.14, "150 K": 0.149, "200 K": 0.152, "250 K": 0.154, "300 K": 0.155, "400 K": 0.156, "500 K": 0.156, "600 K": 0.157}}, "run_times": ["r²SCAN+rVV10 relaxation, perturbation theory and Allen–Feldman sums in our DFT code (100 atoms): 899 s on 16 vCPUs (AMD EPYC)."]}